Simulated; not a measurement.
{"formula": "Na2VBr4", "space_group": "Cmmm", "property": "electric field gradients and quadrupole couplings", "method": {"name": "r²SCAN+U+rVV10 (U = 1 eV on V)", "program": "dft", "known_error": "In our tests on 74 crystals, none a known magnet or with a U, 83 quadrupole couplings lay typically 10% from the measured ones, but small ones can be far off, and in four salts with nearly degenerate d orbitals Fe's Mössbauer splittings were mostly 1.6 to 3 times too large."}, "notes": ["The gradients are for atoms at rest. Vzz is the tensor's principal value of largest size. A coupling is the size of eQVzz/h, for the isotope's tabulated quadrupole moment Q (Stone, IAEA, INDC(NDS)-0833, 2021). A site's number counts its element's sites in the structure's order.", "The gradients are those of the magnetic state, whose order, uneven filling of the orbitals or slight distortion can give a site a gradient or an asymmetry that the structure's symmetry forbids. Where it makes a site's atoms differ, the largest is given. An NQR line leaves out the hyperfine field of that order, which would split it.", "The remaining notes are on the crystal's structure and ground state.", "In our tests on five chlorides and bromides, the gap in r²SCAN with a U was up to 1.5 eV too narrow.", "r²SCAN+U+rVV10 can choose the wrong magnetic order, or give one to a crystal that really has none."], "caution": "Some of these results are doubtful; see the notes after them.", "values": {"sites": {"Na": {"Vzz_1e21_V_per_m2": -0.28, "asymmetry": 0.42, "isotope": "23Na", "quadrupole_coupling_size_MHz": 0.693, "highest_NQR_line_MHz": 0.357}, "V": {"Vzz_1e21_V_per_m2": 0.55, "asymmetry": 0.95, "isotope": "51V", "quadrupole_coupling_size_MHz": 0.69, "highest_NQR_line_MHz": 0.133}, "Br1": {"Vzz_1e21_V_per_m2": -8.59, "asymmetry": 0.84, "Vzz_axis": "along b (towards a neighbouring Na)", "isotope": "79Br", "quadrupole_coupling_size_MHz": 64.1, "highest_NQR_line_MHz": 35.6}, "Br2": {"Vzz_1e21_V_per_m2": 8.35, "asymmetry": 0.49, "Vzz_axis": "along b (towards a neighbouring V)", "isotope": "79Br", "quadrupole_coupling_size_MHz": 62.3, "highest_NQR_line_MHz": 32.4}}}, "structure": {"cell": {"a": 8.36, "b": 11.569, "c": 3.963}, "sites": [["Na", "4e", 0.25, 0.25, 0], ["V", "2c", 0.5, 0, 0.5], ["Br", "4g", 0.2819, 0, 0], ["Br", "4j", 0, 0.2688, 0.5]], "relaxed_in": "r²SCAN+U+rVV10 (U = 1 eV on V)", "starting_structure": "a calculated one, made by putting other elements into a structure from the Materials Project or the Crystallography Open Database and relaxing it with the learned potential PET-OMat"}, "ground_state": {"method": "r²SCAN+U+rVV10", "program": "dft", "energy_above_hull_meV_per_atom": 18, "magnetic_order": "ferromagnetic", "kind_of_order_is_decided_in_this_method": false}, "notes_on_the_results": {"notes": ["By Löwdin's projections, Br1's p orbital along the axis of Vzz holds 1.92 electrons, and the two across it 1.83 each on average; Br2's p orbital along the axis of Vzz holds 1.83 electrons, and the two across it 1.92 each on average. These counts move charge from anions to cations, so they compare only between sites with like neighbours, and to about 0.03 electron. In our tests an imbalance of under 0.2 electron followed the gradient poorly.", "Where the asymmetry is near 1, Vzz's sign and axis say little.", "The remaining notes are on the crystal's structure and ground state.", "The magnetic order is undecided, since the lowest states are too close to rank with confidence.", "The gap depends on the order: in r²SCAN+U+rVV10 and on the same k-points, another state, with opposed spins and no net moment, has a gap that is 0.20 eV wider."]}, "run_times": {"this_property": ["r²SCAN+U+rVV10 single point with electric field gradients (7 atoms, 224 k-points, spin-polarised): 18 s on 4 vCPUs (AMD EPYC).", "r²SCAN+U+rVV10 single point (7 atoms, 224 k-points, spin-polarised): 45 s on 4 vCPUs (Intel Xeon).", "Together these used 4.2 vCPU-minutes."]}}